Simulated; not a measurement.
{"fragment": "SiH2I", "formula": "SiH2I", "covered_by": "Co*, 6 in the cell, or 5.4 a nm²", "face": "CoSi₂(111)", "about": "Part of a network of reactions for the thermal atomic layer deposition of CoSi2 on itself. The slab was cut from the crystal at rev-vdW-DF2's lattice (a = 5.349 Å), and is 10.7 Å thick, with its lowest 50% of atoms held and Si outermost. In rev-vdW-DF2 it had the lowest surface energy of 18 endings of 9 low-index faces that aren't polar, each in its smallest cell, at chemical potentials midway between those of the film's equilibria with its two neighbouring solids. In rev-vdW-DF2's tests of this slab with Cl, CO and an adatom, a finer k-mesh than the energies' moved an energy of adsorption by up to 0.02 eV (1.6%), a wider cell (where the site was the same) by 0.01 eV (1.2%), and more held layers by 0.09 eV (7.5%), where the percentages are of those energies' mean size.", "method": "Plane-wave PAW DFT in our DFT code. rev-vdW-DF2 made the structures and vibrations, from starts that learned potentials proposed, and r²SCAN+rVV10, optB88-vdW and RPBE are single points on those structures. optB88-vdW is close kin to rev-vdW-DF2, so their agreement shows little. RPBE has no dispersion, so it binds large fragments too weakly, to the slab and to each other. A star marks what is adsorbed. Energies are electronic, with no zero-point energy unless they say so. PET-MAD ran with D3 dispersion. The slab is Co36Si72, with its lowest 54 atoms held, in a cell of 1.12 nm² by 27.5 Å, with a dipole correction. Its k-mesh is 2×2 shifted for structures and 3×3 shifted for energies, which are extrapolated from a Gaussian smearing of 0.2 eV. Each energy had a search for lower electronic states. rev-vdW-DF2's also tested for a magnet, and the other methods have spin only where it found one. But r²SCAN+rVV10, which favours magnets, was tried with spin on this layer in any case. In a bond or a structure the slab's atoms are marked (s) and the layer's (l), and z is from the slab's highest atom under the layer alone. Atoms count as bonded within 1.22 times the sum of their covalent radii plus 0.1 Å, and hollows of different stacking aren't told apart. Wavenumbers are with the slab held still, so by the reduced mass the stretch of a bond to one of its atoms is too low, by up to about half where that atom is much the lighter. The layer is held still too, so the stretch of a heavy atom's bond to one of its light atoms can be several times too low. The layer serves as the surface. Its atoms stay near their places in the lowest arrangement found in which all touch the slab, and none of the slab's moves by over about 1.8 Å. Each energy is taken against that layer alone. Whatever the equation names is added to the whole layer. Whether such a layer would form, or last at a process's temperature, isn't tested here.", "the_layer_alone_in_rev-vdW-DF2": {"copies_by_their_bonds": {"Co to 3 Co and 4 Si": 6}}, "known_errors": ["Against 9 binding energies of H, O and small molecules on Ru, Rh and Ir, derived from measurements, the mean absolute error was 0.33 eV (29% of the mean size) in rev-vdW-DF2, 0.49 (43%) in r²SCAN+rVV10, 0.33 (29%) in optB88-vdW and 0.29 (25%) in RPBE. In rev-vdW-DF2, all of them were too strong. RPBE's error is mostly that of NH₃ and two alkanes, which it binds too weakly or not at all. In rev-vdW-DF2, 7 differences between them of over 0.2 eV (0.61 on average) were 25% off, and 100% had the right sign. So rev-vdW-DF2 missed our pass mark (0.2 eV and 25%, with differences under 50% off and 85% right in sign). Trends between faces are barely tested. No measured case had a halogen, a precursor or a large ligand, or was on Mo or a compound.", "That check is of clean faces. Among spectators only two values were checked, water's binding among O on Ru and CO's barrier to burning among O on Rh (with 0.44 of a layer, against the measured 0.5), and the mean absolute error was 0.18 eV (20% of the mean size) in rev-vdW-DF2, 0.33 (37%) in r²SCAN+rVV10, 0.18 (21%) in optB88-vdW and 0.27 (30%) in RPBE. These are too few for a pass.", "A lower arrangement may exist. A fragment that is no step's reactant has seldom had such a start.", "Of 161 random states and tops on covered faces, a search twice as long from another seed found one lower by over 0.1 eV for 29 (18%), by 1.12 eV at most, and only a higher one for 25. It found one for 1 of the 2 that had none.", "In 14 random cases with no spin in the narrower cells, VASP's r²SCAN+rVV10 gave the saddles' heights over their two ends within 0.008 eV of this program's on average (1.0% of their mean size), and 0.04 eV at worst."], "search": "The learned potential PET-MAD relaxed 40 starts, and then 16 changes to the lowest. Another learned potential relaxed the lowest again, with more starts. DFT relaxed 2 of the proposed structures.", "reaction": "SiH4(g) + HI(g) → SiH2I* + 1.5 H2(g)", "its_energy_eV": {"covered": {"rev-vdW-DF2": -3.57, "r²SCAN+rVV10": -3.71, "optB88-vdW": -3.34, "RPBE": -2.65, "range": "1.06 eV, 32% of their mean size (0.37 eV without RPBE)", "signs": "agree"}, "clean": {"rev-vdW-DF2": -1.8, "r²SCAN+rVV10": -1.96, "optB88-vdW": -1.77, "RPBE": -1.09}}, "rise_from_the_clean_face_eV": {"rev-vdW-DF2": -1.76, "r²SCAN+rVV10": -1.76, "optB88-vdW": -1.57, "RPBE": -1.56, "range": "0.20 eV, 12% of their mean size (0.19 eV without RPBE)", "signs": "agree"}, "in_rev-vdW-DF2": {"bonded": "Si to 4 Co and 3 Si; H to 1 Co (×2); I to 1 Co", "bonded_on_the_clean_face": "Si to 1 Co and 1 Si", "bonds_to_the_slab_Å": {"Si1–Co(l)": [2.28, 2.29, 2.29], "Si1–Co(s)": [2.4], "Si1–Si(s)": [2.75, 2.77, 2.77], "H2–Co(l)": [1.66], "H3–Co(l)": [1.66], "I4–Co(l)": [2.61]}, "own_bonds_Å": {"Si1–H2": 1.66, "Si1–H3": 1.66, "Si1–I4": 2.65}, "bader_charge_e": 0.06, "bader_charges_e": {"Si1": 1.38, "H2": -0.51, "H3": -0.51, "I4": -0.3}, "work_function_eV": {"the_layer_alone": 4.79, "with_it": 4.85}, "wavenumbers_cm-1": "35 52 110 248 280 318 502 517 1049 1105 1479 1480", "structure_Å": "Si1 0.00 0.00 1.28; H2 -1.29 0.82 1.93; H3 1.29 0.81 1.93; I4 0.00 -2.01 3.01; Co(s) 0.00 -0.04 -1.12; Si(s) -1.96 -1.16 -0.30; Si(s) 0.00 2.22 -0.34; Si(s) 1.96 -1.16 -0.30; Co(l) 0.00 -2.11 0.40; Co(l) -1.83 1.02 0.38; Co(l) 1.83 1.03 0.38"}, "doubts": ["Some of these results are doubtful; see the notes after them."], "notes_on_the_results": {"doubts": ["SiH2I* has a moment in r²SCAN+rVV10 that differs from rev-vdW-DF2's by over 2 μB, so that energy may include the slab's own magnetism.", "The layer alone has a moment in r²SCAN+rVV10 that differs from rev-vdW-DF2's by over 2 μB, so that energy may include the slab's own magnetism."]}, "run_times": ["a search for a fragment's layers with the learned potential PET-MAD (134 atoms): 1,951 s on 16 vCPUs (AMD EPYC).", "anneals by molecular dynamics, and relaxations with a learned potential, and not DFT (114 atoms): 98 s on one shared H100.", "relaxations with a learned potential, and not DFT, 2 runs (114 to 118 atoms): 1 to 19 s each on one shared H100.", "rev-vdW-DF2 relaxation of a slab in our DFT code, 6 runs (114 to 118 atoms): 121 to 403 s each on 16 vCPUs (AMD EPYC, Intel Xeon).", "rev-vdW-DF2 single point on a slab in our DFT code, with a search for lower electronic states, 3 runs (114 to 118 atoms): 68 to 697 s each on 16 vCPUs (AMD EPYC, Intel Xeon).", "a search for a fragment's poses with the learned potential PET-MAD (118 atoms): 349 s on 16 vCPUs (Intel Xeon).", "r²SCAN+rVV10 single point on a slab in our DFT code, with a search for lower electronic states, 2 runs (114 to 118 atoms): 173 to 367 s each on 16 vCPUs (AMD EPYC, Intel Xeon).", "optB88-vdW single point on a slab in our DFT code, with a search for lower electronic states, 2 runs (114 to 118 atoms): 67 to 74 s each on 16 vCPUs (AMD EPYC).", "RPBE single point on a slab in our DFT code, with a search for lower electronic states, 2 runs (114 to 118 atoms): 55 to 58 s each on 16 vCPUs (AMD EPYC).", "r²SCAN+rVV10 single point on a slab in our DFT code, with a search for lower electronic states, 2 runs (114 to 118 atoms): 503 to 590 s each on 32 vCPUs (AMD EPYC, Intel Xeon).", "rev-vdW-DF2 force constants of an adsorbate by finite differences in our DFT code (118 atoms): 549 s on 16 vCPUs (Intel Xeon)."]}